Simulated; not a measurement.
{"formula": "HgF", "space_group": "I4/mmm", "property": "relaxed structure and ground state", "method": {"name": "SCAN", "program": "VASP 6.6.1", "in_general": "The crystal is relaxed with density functional theory in VASP, a plane-wave PAW code, using SCAN, a meta-GGA functional, with spin. DFT starts from a learned potential's guess (PET-MAD or PET-OMat) where that lies near the starting structure, and from the starting structure too where the guess goes far. A few collinear magnetic orders are tried wherever a moment survives, and the relaxation keeps the starting symmetry unless such an order lowers it. All this is at 0 K, for perfectly ordered crystals, without zero-point energy, spin–orbit coupling, a Hubbard U or long-range dispersion forces. VASP gives the energies, forces and stresses, and our own optimiser moves the atoms and the cell, with the stress corrected for the finite cutoff."}, "values": {"volume_Å3_per_atom": 18.4, "density_g_per_cm3": 9.91, "formation_energy_eV_per_atom": -1.324, "band_gap_eV": 2.18, "least_direct_gap_eV": 3.17, "magnetic_order": "none"}, "structure": {"cell": {"a": 3.673, "c": 10.909}, "sites": [["Hg", "4e", 0, 0, 0.1152], ["F", "4e", 0, 0, 0.3099]], "relaxed_in": "SCAN", "starting_structure": "a measured one from the Crystallography Open Database", "before_relaxation": {"space_group": "I4/mmm", "cell": {"a": 3.66, "c": 10.9}, "sites": [["Hg", "4e", 0, 0, 0.111], ["F", "4e", 0, 0, 0.323]]}}, "measured": ["Measured at an unlisted temperature: a = 3.660 Å and c = 10.900 Å (Wyckoff, Crystal Structures, volume 1, 1963; COD 9008977). The relaxed volume is 0.8% larger. In the measured cell, the relaxed fractional coordinates put every atom within 0.15 Å of its measured place. One Hg atom's nearest Hg in the measured crystal lies at 2.42 Å, and in the relaxed one those two lie 2.51 Å apart. Either the calculation or the measurement may be at fault, since published coordinates are often much less sure than the cell."], "notes_on_the_results": {"notes": ["Relaxed HgF: space group I4/mmm, 4 atoms in the primitive cell, 18.40 Å³ per atom, 9.91 g/cm³", "Neighbours: Hg has 5 F (1 at 2.12 and 4 at 2.72 Å) and 1 Hg at 2.51 Å. F has 5 Hg (1 at 2.12 and 4 at 2.72 Å).", "The strongest bonds, judged by their lengths, form separate Hg₂F₂ groups, and the shortest contact between those is Hg–F at 2.72 Å.", "Formation energy: −1.324 eV per atom, from simple cubic Hg (space group Pm-3m; SCAN puts this form 1 meV per atom lower than α-Hg) and F₂ molecules.", "Magnetism: no moments survive from a start with parallel spins.", "Band gap (SCAN): 2.18 eV, indirect, from a point near k = (0.43, 0.43, 0.83) to the zone-boundary point k = (0, 0, 1). The least direct gap is 3.17 eV, at the zone-boundary point k = (0, 0, 1). Here k is in the reciprocal axes of the conventional cell."]}, "run_times": {"this_calculation": ["VASP, SCAN single point (4 atoms, 75 k-points, spin-polarised, light settings): 28 s on 4 vCPUs (AMD EPYC).", "The learned potential PET-OMat, finite-difference Hessian to precondition DFT's relaxation, 2 runs (4 atoms): 10 to 13 s each on 4 vCPUs.", "VASP, SCAN relaxation, 2 runs (4 atoms): 91 s (75 k-points, 5 steps) and 91 s (256 k-points, 3 steps) on 4 vCPUs (AMD EPYC).", "VASP, SCAN single point with band energies (4 atoms, 147 k-points, bands at 102 k-points): 89 s on 4 vCPUs (AMD EPYC).", "Together these used 21 vCPU-minutes."]}}